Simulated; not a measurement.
{"formula": "Bi11Co2O20", "space_group": "P1", "property": "refractive index and optical absorption", "method": {"name": "r²SCAN+U by independent particles, moved to HSE06's gap, without excitons, local fields, phonons or spin–orbit coupling", "program": "dft", "known_error": "We have no test on magnets, and in our tests on 54 other crystals with direct gaps over 1.2 eV, it missed the refractive index measured below the gap by 3% on average."}, "notes": ["In a magnet one shift for all transitions is crude, and those within an ion's own shell, which colour many such crystals, are missing. If p, d or f levels of Bi form a band edge, spin–orbit coupling mixes them, which can brighten a weak or forbidden transition, though not one that parity forbids, and can shrink the spread between polarisations.", "The onsets share the error of HSE06's gap. In our tests on 44 magnetic insulators of 3d metals, HSE06 missed the measured gap, mostly an edge of absorption, by 0.7 eV on average, and was usually too wide.", "The remaining notes are on the crystal's structure and ground state.", "In our tests on oxides, the gap in r²SCAN with a U missed measured ones by 0.5 eV on average, and was about as often too wide as too narrow.", "r²SCAN+U can choose the wrong magnetic order, or give one to a crystal that really has none."], "caution": "The crystal's structure or ground state is in some doubt; see the notes after the results.", "structure": {"cell": {"a": 8.599, "b": 8.832, "c": 8.869, "alpha": 109.26, "beta": 108.6, "gamma": 108.86}, "sites": [["Bi", "1a", 0, 0, 0], ["Bi", "1a", 0.001, 0.5574, 0.8665], ["Bi", "1a", 0.2909, 0.1814, 0.5042], ["Bi", "1a", 0.321, 0.3526, 0.9574], ["Bi", "1a", 0.3419, 0.7042, 0.3538], ["Bi", "1a", 0.466, 0.011, 0.1563], ["Bi", "1a", 0.4891, 0.6885, 0.7903], ["Bi", "1a", 0.6467, 0.499, 0.4553], ["Bi", "1a", 0.8137, 0.667, 0.1707], ["Bi", "1a", 0.8443, 0.0574, 0.5354], ["Bi", "1a", 0.9481, 0.3403, 0.2985], ["Co", "1a", 0.1785, 0.875, 0.6562], ["Co", "1a", 0.6375, 0.1008, 0.8112], ["O", "1a", 0.0077, 0.9162, 0.7085], ["O", "1a", 0.0381, 0.0957, 0.2856], ["O", "1a", 0.1365, 0.861, 0.4382], ["O", "1a", 0.1486, 0.2585, 0.6655], ["O", "1a", 0.162, 0.8579, 0.0509], ["O", "1a", 0.1785, 0.6751, 0.6553], ["O", "1a", 0.2599, 0.5769, 0.0152], ["O", "1a", 0.4, 0.471, 0.5408], ["O", "1a", 0.4183, 0.227, 0.2751], ["O", "1a", 0.4157, 0.0787, 0.8014], ["O", "1a", 0.5008, 0.9528, 0.3741], ["O", "1a", 0.528, 0.6014, 0.2966], ["O", "1a", 0.5366, 0.4846, 0.9178], ["O", "1a", 0.5577, 0.8488, 0.6485], ["O", "1a", 0.7544, 0.4567, 0.2574], ["O", "1a", 0.7657, 0.1072, 0.0315], ["O", "1a", 0.7872, 0.2266, 0.4068], ["O", "1a", 0.7868, 0.7397, 0.8993], ["O", "1a", 0.8269, 0.2125, 0.76], ["O", "1a", 0.942, 0.5297, 0.071]], "relaxed_in": "r²SCAN+U (U = 2.3 eV on Co)", "starting_structure": "a calculated one from the Alexandria database"}, "values": {"refractive_index_at_long_wavelengths": 2.36, "electronic_permittivity": 5.55, "refractive_index_at_589_nm": 2.55, "refractive_index_at_589_nm_by_polarisation": {"at 62° from c": 2.46, "at 33° from b": 2.54, "at 19° from a": 2.64}, "birefringence_at_long_wavelengths": 0.087, "birefringence_at_589_nm": 0.181, "abbe_number": null, "onset_of_direct_absorption_at_1_per_μm_eV": 2.33, "onset_above_band_gap_eV": 0.1, "onset_of_direct_absorption_at_10_per_μm_eV": 3.26, "direct_absorption_at_589_nm_per_μm": 0, "efficiency_of_an_ideal_solar_cell_0.5_μm_thick_by_direct_absorption_percent": 15.8}, "ground_state": {"method": "r²SCAN+U", "program": "dft", "energy_above_hull_meV_per_atom": 53, "magnetic_order": "ferrimagnetic", "kind_of_order_is_decided_in_this_method": false}, "notes_on_the_results": {"notes": ["Every transition is moved up by 0.87 eV, which makes the least direct gap 2.23 eV, as in HSE06. That is also its band gap.", "The transition across r²SCAN+U's least direct gap, at Γ, is weak: its Kane energy 2|p|²/m is 0.18 eV, as a mean over polarisations. The first transition at that point whose mean Kane energy is 1 eV or more lies 2.33 eV higher.", "Some polarisation reaches 1 per μm at 2.25 eV, and at 2.49 eV all of them do, a spread of 0.24 eV. The first polarisation lies at 31° from a and the last at 48° from c, 85° apart.", "Up to 9 eV, the mean ε₂, smoothed by 0.1 eV, has peaks of 1.5 at 2.6 eV, 1.8 at 3.4 eV and 7.6 at 6.7 eV.", "The mean index rises by 0.1800 from 656 to 486 nm, for an Abbe number of 8.6, which doesn't count, since the crystal absorbs at or near those wavelengths.", "Sunlight (AM1.5G) offers 10.2 mA/cm² above the band gap of 2.23 eV, of which a film 500 nm thick on a mirror, with no reflection at its front, absorbs 8.9. With only the radiative loss of a perfect absorber with that gap, a film's efficiency would be 15.8%.", "The remaining notes are on the crystal's structure and ground state.", "The magnetic order is undecided, since the lowest states are too close to rank with confidence.", "The gap depends on the order: in r²SCAN+U and on the same k-points, another state, with opposed spins and no net moment, has a gap that is 0.08 eV wider."]}, "run_times": {"this_property": ["HSE06 single point with band energies (33 atoms, 18 k-points, bands at 6 k-points, spin-polarised): 2.3 min on 32 vCPUs (AMD EPYC).", "r²SCAN+U single point with independent-particle optics (33 atoms, 96 k-points, 48-point k-mesh for the optics, 278 bands, k·p interpolation between the k-points, spin-polarised): 5.2 min on 16 vCPUs (AMD EPYC).", "r²SCAN+U single point with independent-particle optics (33 atoms, 96 k-points, 1 k-point for the optics, 54 empty bands, spin-polarised): 7.4 min on 16 vCPUs (AMD EPYC).", "Together these used 4.6 vCPU-hours."]}}